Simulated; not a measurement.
{"formula": "PdAg4Zn15", "space_group": "P4/mmm", "property": "Bader charges", "method": {"name": "r²SCAN, with Bader's analysis of the density", "program": "our DFT code", "known_error": "In our tests on over 100 crystals, our DFT code's and VASP's mean charges of an element differed by 0.01 e in the median, and by about 0.3 e at most, in perchlorates, where our DFT code's match a calculation with all the electrons."}, "notes": ["Sites are numbered by element in the order of the structure's list, and are given only where an element's atoms differ by 0.05 e or more.", "A Bader charge is not an oxidation state: in a salt it's usually smaller, and in an alloy it also counts how the atoms share the space.", "Our own script averages the atoms' charges, and gives any maximum of the density on a bond between two like atoms of a non-metal or metalloid to those atoms.", "Electrons between the atoms, as in an electride, count as an atom's unless the density has a maximum there."], "values": {"mean_charges_e": {"Pd": -0.65, "Ag": -0.38, "Zn": 0.14}, "charges_of_unlike_sites_e": {"Zn1": 0.23, "Zn2": 0.13, "Zn3": 0.1, "Zn4": 0.13, "Zn5": 0.18, "Zn6": 0.12}, "mean_basin_volumes_Å3": {"Pd": 17.7, "Ag": 17.6, "Zn": 13.5}}, "structure": {"cell": {"a": 3.887, "c": 19.28}, "sites": [["Pd", "1a", 0, 0, 0], ["Ag", "2g", 0, 0, 0.1977], ["Ag", "2g", 0, 0, 0.3991], ["Zn", "1c", 0.5, 0.5, 0], ["Zn", "2e", 0, 0.5, 0.5], ["Zn", "2h", 0.5, 0.5, 0.1969], ["Zn", "2h", 0.5, 0.5, 0.3991], ["Zn", "4i", 0, 0.5, 0.0961], ["Zn", "4i", 0, 0.5, 0.2981]], "relaxed_in": "r²SCAN", "starting_structure": "a calculated one from the Alexandria database"}, "ground_state": {"method": "r²SCAN", "program": "our DFT code", "energy_above_hull_meV_per_atom": 44, "magnetic_order": "none"}, "run_times": {"this_property": ["Our DFT code, r²SCAN single point with Bader charges (20 atoms, 864 k-points): 30 s on 16 vCPUs (Intel Xeon)."]}}